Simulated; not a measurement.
{"formula": "NiMoO4", "space_group": "P2/c", "property": "barrier to an ion's migration", "of": {"ion": "O", "charge": -2, "mechanism": "vacancy", "path": "the easiest"}, "method": {"name": "r²SCAN+U (U = 2.4 eV on Ni and 2.7 eV on Mo) in a supercell, on paths from nudged elastic bands in the learned potential PET-OMat", "program": "The DFT code, with UPET 0.3.1 and ASE 3.30 for the paths", "known_error": "For doubly charged ions in magnets we have compared only two barriers with measurements, and r²SCAN+U was within the measured range for Co in CoO, and 0.4 eV above it for Ni in NiO, where half of that came from a saddle that ended in a higher electronic state."}, "notes": ["The barrier is the least energy, above the lowest form of one isolated vacancy, at which the hops that were found join into an endless path. The energy to make the vacancy, its binding to other defects, and zero-point motion are left out.", "The supercell has 96 atoms and repeats every 10.8 Å, with the crystal's lattice held. The vacancy is made by removing O²⁻, against a uniform background charge, so no polaron goes with it.", "The potential's own figures come from structures that the learned potential PET-OMat relaxed and DFT didn't. The potential was trained on PBE, and has no notion of charge.", "To the potential this lattice is squeezed, with a mean pressure of 4.7 GPa, which can shift its own values. PET-OMat learned the oxides and fluorides of Mo and Ni with a Hubbard U. PET-OMat takes no spins as input, and learned mostly from parallel ones.", "An element's sites are numbered in the order in which the structure lists them.", "The search follows a limited number of forms and hops, and can miss a lower path.", "Fixed settings of the search for hops, unless a run says otherwise: BFGS relaxes the defect's forms to 0.015 eV/Å or for 150 steps, whichever comes first. Each hop is first relaxed halfway along, in up to 5 of the roomiest ways past the atoms in between. Only hops that may bear on a barrier, and a few more, get a band, by one of those ways. Another way gets one only if its middle lies below that band's top, so a lower way can be missed. A band starts with 5 to 9 images between its ends, and has springs of 1 eV/Å² and the improved tangent. FIRE moves it to 0.3 eV/Å or for 25 steps, and then, with its top image climbing and looser limits for the others, to 0.04 eV/Å or for 80 steps. A band that passes a resting place is split there. A top image that hasn't settled is then moved on its own, by BFGS. A hop is given up if its ends relax to other places, if over 0.12 eV/Å is left on its top image, or if an atom jumps over 2.2 Å between images. In a larger cell BFGS relaxes each form and saddle to 0.01 eV/Å or for 110 steps, with a saddle kept from moving along its band. Any band still running 120 minutes into the search is stopped, and so is any relaxation at 180 minutes.", "Fixed settings of DFT's correction of a hop: it takes up to 10 quasi-Newton steps, which start from the potential's force constants and move no atom over 0.2 Å. They end once the next is predicted to change the energy by under 0.02 eV, or 0.06 after the last that is allowed, and that change is added. A saddle whose first forces reach 0.15 eV/Å (rms) is also tested by a step off it, if any step is left.", "The remaining notes are on the crystal's structure and ground state.", "In our tests on oxides of divalent Mn or Ni, the gap in r²SCAN with a U was mostly too narrow, by up to 1.8 eV.", "r²SCAN+U can choose the wrong magnetic order, or give one to a crystal that really has none."], "caution": "Some of these results are doubtful; see the notes after them.", "structure": {"cell": {"a": 4.603, "b": 5.687, "c": 4.871, "beta": 90.77}, "sites": [["Ni", "2e", 0, 0.1611, 0.25], ["Mo", "2f", 0.5, 0.6862, 0.25], ["O", "4g", 0.2425, 0.122, 0.9056], ["O", "4g", 0.2798, 0.3922, 0.4341]], "relaxed_in": "r²SCAN+U (U = 2.4 eV on Ni and 2.7 eV on Mo)", "starting_structure": "a calculated one from the Materials Project"}, "values": {"barrier_eV": 1.05, "path_crosses_the_crystal": "along c", "hops_calculated_in_DFT": [{"between": "O2 and O1", "length_Å": 2.77, "saddle_above_the_lowest_form_eV": 0.8}, {"between": "O2 and O1", "length_Å": 2.79, "saddle_above_the_lowest_form_eV": 1.05}, {"between": "O2 and O2", "length_Å": 2.73, "direction": "in the bc plane", "saddle_above_the_lowest_form_eV": 1.09}, {"between": "O1 and O1", "length_Å": 2.83, "direction": "in the ac plane", "saddle_above_the_lowest_form_eV": 1.19}, {"between": "O2 and O1", "length_Å": 2.77, "saddle_above_the_lowest_form_eV": 1.27}], "energy_above_the_lowest_form_eV": {"O2": 0.0, "O1": 0.27}, "neighbours_of_the_moving_ion": {"at_the_limiting_saddle": "1 Mo at 1.73 Å and 4 O at 2.46 to 2.61 Å", "nearest_other_atom_there": "Ni at 2.62 Å", "nearest_Mo_there_had_they_not_moved": "1.42 Å", "nearest_Mo_when_it_is_on_its_lattice_site": "1 at 1.79 Å"}, "by_the_learned_potential_alone": {"barrier_without_size_correction_eV": 1.04, "energies_along_the_limiting_hop_without_size_correction_eV": [0.02, 0.33, 0.71, 1.04, 0.72, 0.35, 0.13], "limiting_hop_bows_by_Å": 0.2}}, "ground_state": {"method": "r²SCAN+U", "program": "dft", "energy_above_hull_meV_per_atom": 0, "magnetic_order": "antiferromagnetic"}, "notes_on_the_results": {"notes": ["As the potential relaxes it in this supercell, without DFT, the vacancy is lowest at O2. It is 0.10 eV higher at O1.", "The path also needs 1 other kind of hop, with a lower saddle, which this calculation left to the potential.", "The barrier isn't corrected for the strain between the defect and its periodic copies, which is often worth 0.1 eV. The potential's correction, from a cell of 288 atoms (13.3 Å), wasn't applied, since its energies shift there against each other by up to 0.30 eV, which for an anion's vacancy may come from a change of its charge in the potential, and not from strain. By a sum over point charges, the charge's interaction with its copies makes the barrier too high by about 0.5 eV divided by the static permittivity, which wasn't calculated.", "The supercell's net moment is 0.0 μB with the vacancy at rest, and 0.0 at the saddle. Each was started from one pattern of spins, and other states of the spins or orbitals, which weren't searched, could shift the barrier.", "On the potential's vacancy and saddle, r²SCAN+U found forces of 0.16 eV/Å (rms). Relaxing them in r²SCAN+U moved atoms by up to 0.10 Å. That took 1 step for the vacancy and 1 step for the saddle.", "Of 21 candidate hops, the potential has a finished band for 14. With no correction for the cell's size, it has the limiting hop's top at 1.04 eV. The lowest hops that this calculation left to the potential are one from O2 to O2, of 2.45 Å, with its top at 0.33 eV; one from O2 to O2, of 2.72 Å in the ac plane, at 1.23 eV; one from O1 to O1, of 2.80 Å along ⟨012⟩, at 1.76 eV. Those with no finished band include one from O2 to O2, of 2.93 Å, whose roughly relaxed middle lies at 2.43 eV.", "By the potential alone, on structures that it relaxed and with its size corrections, joining hops into one network in the bc plane takes 0.91 eV more than its own easiest path.", "Joining hops into one network in all three directions takes 2.45 eV, by a calculation that rests partly on structures which only the potential relaxed.", "In the supercell the potential has 1.11 eV for the saddle that limits its own easiest path, and on the same structures, with no atom moved, a second potential, MACE-MPA-0, has 1.33 eV."]}, "run_times": {"this_property": ["The learned potential PET-OMat, relaxations and nudged elastic bands for a vacancy's hops, then single points of the smaller cell in MACE-MPA-0 (95 atoms, at least 14 paths, minima and saddles relaxed again with 287 atoms): 24 min on 16 vCPUs (AMD EPYC).", "The learned potential PET-OMat, finite-difference Hessian to precondition DFT's steps, 7 runs (95 atoms): 88 to 96 s each on 4 vCPUs (AMD EPYC), summing to 11 min.", "r²SCAN+U single point, 21 runs (95 atoms, 1 k-point, spin-polarised, charged cell): 22 to 51 s each on 16 vCPUs (AMD EPYC), summing to 11 min.", "Together these used 10 vCPU-hours."]}}